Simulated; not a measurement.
{"formula": "HfCoCuAl", "space_group": "P-3m1", "property": "altermagnetism and spin splitting", "method": {"name": "r²SCAN", "program": "dft", "known_error": "Its classing of a given order agreed with a second analysis for all 137 antiferromagnets in our tests, so it is as sure as the calculated order and structure."}, "notes": ["The values leave out spin–orbit coupling.", "The remaining notes are on the crystal's structure and ground state.", "r²SCAN puts the magnetic metals Cr, Fe and Co too low in energy beside many of their compounds, so one that has been made can seem unstable, most of all where that element is among its competing phases.", "r²SCAN can give a metal moments that are too large, or that the real one lacks, and can choose the wrong order."], "values": {"is_altermagnet": false, "largest_spin_moment_within_a_sphere_μB": 0.99}, "structure": {"cell": {"a": 4.129, "c": 7.951}, "sites": [["Hf", "2d", "1/3", "2/3", 0.2349], ["Co", "2d", "1/3", "2/3", 0.9071], ["Cu", "2d", "1/3", "2/3", 0.5836], ["Al", "1a", 0, 0, 0], ["Al", "1b", 0, 0, 0.5]], "relaxed_in": "r²SCAN", "starting_structure": "a calculated one from the Open Quantum Materials Database"}, "ground_state": {"method": "r²SCAN", "program": "dft", "energy_above_hull_meV_per_atom": 87, "magnetic_order": "antiferromagnetic"}, "notes_on_the_results": {"notes": ["In the calculated order, spins are opposed in 1/3 of the Co–Co pairs at 2.80 Å. The real crystal's pattern can be another.", "It isn't an altermagnet, since a translation takes one spin's atoms to the other's, which makes the two spins' bands the same at every k-point. None of the orders that were searched is one."]}}